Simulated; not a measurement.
{"formula": "Sc4PdPtCu2", "space_group": "R-3m", "property": "Bader charges", "method": {"name": "r²SCAN, with Bader's analysis of the density", "program": "our DFT code", "known_error": "In our tests on over 100 crystals, our DFT code's and VASP's mean charges of an element differed by 0.01 e in the median, and by about 0.3 e at most, in perchlorates, where our DFT code's match a calculation with all the electrons."}, "notes": ["A Bader charge is not an oxidation state: in a salt it's usually smaller, and in an alloy it also counts how the atoms share the space.", "Our own script averages the atoms' charges, and gives any maximum of the density on a bond between two like atoms of a non-metal or metalloid to those atoms.", "Electrons between the atoms, as in an electride, count as an atom's unless the density has a maximum there.", "The values leave out spin–orbit coupling."], "values": {"mean_charges_e": {"Sc": 1.58, "Pd": -1.84, "Pt": -2.31, "Cu": -1.08}, "mean_basin_volumes_Å3": {"Sc": 10.9, "Pd": 26.2, "Pt": 29.1, "Cu": 20.0}}, "structure": {"cell": {"a": 4.613, "c": 22.613}, "sites": [["Sc", "6c", 0, 0, 0.1256], ["Sc", "6c", 0, 0, 0.3757], ["Pd", "3a", 0, 0, 0], ["Pt", "3b", 0, 0, 0.5], ["Cu", "6c", 0, 0, 0.2509]], "relaxed_in": "r²SCAN", "starting_structure": "a calculated one from the Alexandria database"}, "ground_state": {"method": "r²SCAN", "program": "our DFT code", "energy_above_hull_meV_per_atom": 3, "magnetic_order": "none"}, "run_times": {"this_property": ["Our DFT code, r²SCAN single point with Bader charges (8 atoms, 864 k-points): 23 s on 4 vCPUs (AMD EPYC)."]}}